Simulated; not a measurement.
{"formula": "La7IrI12", "space_group": "R-3", "property": "relaxed structure and formation energy", "method": {"name": "r²SCAN+rVV10", "program": "our DFT code"}, "notes": ["A learned potential took the relaxation's first steps, and DFT finished it. No distortion of lower symmetry was looked for, except any that an order of spins or orbitals brings, so the crystal may be unstable against one.", "The values with spin–orbit coupling rest on a further run, with no atom moved and the spins started along c. All the others leave it out. In our tests on six compounds, our DFT code and VASP differed by 0.01 eV per atom on average in the coupling's effect on the formation energy.", "The hull is built from a list of measured and predicted phases of these elements, in the same method. Most of those were relaxed by a learned potential and then loosely by DFT, which in a few left the potential's cell as it was.", "In our tests the cohesive energies of 22 transition metals missed by 0.4 eV per atom on average, and a compound carries its elements' errors in proportion.", "A label such as La1 counts that element's sites, in the structure's order.", "The formation energy is relative to double hcp La, fcc Ir and solid I₂.", "Our list of phases has no other structure of this formula, so none was compared.", "Its gap is called direct or indirect in the zone of the magnetic cell, which is twice as large as the crystal's primitive cell and folds its bands.", "r²SCAN+rVV10 can choose the wrong magnetic order, or give one to a crystal that really has none."], "caution": "Some of these results are doubtful; see the notes after them.", "values": {"formation_energy_eV_per_atom": -1.59, "energy_above_hull_meV_per_atom": 16, "cohesive_energy_eV_per_atom": 4.32, "band_gap_eV": 0.11, "gap_is_direct": true, "least_direct_gap_eV": 0.11, "density_g_per_cm3": 5.43, "volume_Å3_per_atom": 41.09, "magnetic_order": "antiferromagnetic", "kind_of_order_is_decided_in_this_method": true, "net_moment_μB_per_formula_unit": 0.0, "formation_energy_with_spin_orbit_eV_per_atom": -1.576, "band_gap_with_spin_orbit_eV": 0.12, "dimensions_of_bonding": 3, "is_polar": false, "nearest_neighbours_Å": {"La–Ir": 2.86, "La–I": 3.23}, "neighbours": {"La1": "6 I at 3.23 Å [LaI₆ octahedron, angles 85 to 95°]", "La2": "1 Ir at 2.86 Å, 5 I (2 at 3.26, 2 at 3.31 and 1 at 3.39 Å) and 4 La (2 at 4.02 and 2 at 4.07 Å)", "Ir": "6 La at 2.86 Å [octahedron]", "I1": "3 La (2 at 3.26 and 1 at 3.39 Å)", "I2": "3 La (1 at 3.23 and 2 at 3.31 Å)"}, "lowest_mixture_of_other_formulas": [{"formula": "La2I5", "space_group": "P2_1/m", "share_of_atoms": 0.35, "formation_energy_eV_per_atom": -1.727, "structure_is_from": "the Materials Project"}, {"formula": "La3IrI3", "space_group": "I4_132", "share_of_atoms": 0.35, "formation_energy_eV_per_atom": -1.442, "structure_is_by_analogy": true}, {"formula": "LaI2", "space_group": "P6_3/mmc", "share_of_atoms": 0.3, "formation_energy_eV_per_atom": -1.654, "structure_is_by_analogy": true}], "energy_above_that_mixture_meV_per_atom": 16}, "structure": {"cell": {"a": 16.152, "c": 10.912}, "sites": [["La", "3a", 0, 0, 0], ["La", "18f", 0.0447, 0.1609, 0.3471], ["Ir", "3b", 0, 0, 0.5], ["I", "18f", 0.02, 0.5883, 0.164], ["I", "18f", 0.053, 0.1905, 0.8443]], "relaxed_in": "r²SCAN+rVV10", "before_relaxation": {"source": "a calculated one from the Alexandria database", "space_group": "R-3", "cell": {"a": 16.372, "c": 11.275}, "sites": [["La", "3a", 0, 0, 0], ["La", "18f", 0.0418, 0.1601, 0.3538], ["Ir", "3b", 0, 0, 0.5], ["I", "18f", 0.0207, 0.5872, 0.1578], ["I", "18f", 0.0483, 0.1807, 0.84]]}}, "notes_on_the_results": {"notes": ["Through its 6 I, La1 shares edges with 6 La. Through its 5 I, La2 shares edges with 2 La, and corners with 6 La (La–I–La 75 to 174°). That count leaves out Ir.", "The LaI₂ in the mixture lies 9 meV per atom below a measured form, which is in space group I4/mmm (COD 1529708).", "In its magnetic order, a distortion strains the crystal by up to 0.9% and shifts atoms by up to 0.08 Å, which is averaged out in the structure that is given.", "Spin–orbit coupling changes the gap by at most a third, and on average narrows the direct gaps by under a third of the least one, so the bands are taken not to be inverted by it. Its band edges weren't searched for again with spin–orbit coupling, so its gap with that may be too wide.", "In r²SCAN+rVV10, a gap as narrow as this crystal's is often half the real one, or less."], "on_the_method": {"known_error": "On compounds with a large volume per atom in our tests, it missed measured formation enthalpies by 0.06 eV per atom and volumes by 1.7% on average. Its competing phases and elements may have used any of our builds. Put on one zero, their energies agreed within 0.13 meV per atom in nine of ten, but about one magnetic run in fifty ended in another state."}}, "run_times": {"relaxation_and_ground_state": ["The learned potential PET-MAD, first guess at the structure, which DFT may not use (20 atoms): 19 s on 4 vCPUs (AMD EPYC).", "Our DFT code, r²SCAN+rVV10 single point, 10 runs: from 9 s (20 atoms, 3×3×3 k-mesh, spin-polarised, light settings) to 7.5 min (40 atoms, 16 k-points, spin-polarised, light settings) on 16 vCPUs, summing to 19 min.", "Our DFT code, r²SCAN+rVV10 relaxation, 6 runs (spin-polarised): from 2.5 min (20 atoms, 5×5×5 k-mesh, 2 steps) to 13 min (40 atoms, 32 k-points, 12 steps) on 16 vCPUs (Intel Xeon), summing to 48 min.", "Our DFT code, r²SCAN+rVV10 single point with band energies, 3 runs (40 atoms, spin-polarised): from 91 s (12 k-points, bands at 13 k-points) to 8.7 min (80 k-points, bands at 68 k-points) on 16 vCPUs (Intel Xeon), summing to 18 min.", "Our DFT code, r²SCAN+rVV10+SOC single point with band energies (40 atoms, 12 k-points, bands at 13 k-points): 7.8 min on 16 vCPUs (Intel Xeon).", "Together these used 25 vCPU-hours."]}}